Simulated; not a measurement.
{"formula": "MnFeNiGa", "space_group": "F-43m", "property": "magnetic ground state among collinear orders", "method": {"name": "r²SCAN", "program": "dft", "known_error": "On metals of V to Ni other than oxides and halides in our tests, it told rightly whether a magnet has a net moment or is an antiferromagnet in 82 of 96, made strong magnets' net moments 14% too large on average, and gave moments to 13 of 22 that have no magnetic order. Its competing phases and elements may have used any of our builds. Put on one zero, their energies agreed within 0.13 meV per atom in nine of ten, but about one magnetic run in fifty ended in another state."}, "notes": ["The moments are spins alone, and a site's is that within a sphere whose radius is about 0.4 of its atom's shortest bond.", "Moments that are too large can reverse the polarisation's sign, as they do in iron.", "r²SCAN puts the magnetic metals Cr, Fe and Co too low in energy beside many of their compounds, so one that has been made can seem unstable, most of all where that element is among its competing phases.", "In our tests r²SCAN made most magnetic metals' net moments too large, a few by over half. A weak moment can be several times too large, and even a large one may not be real."], "caution": "Some of these results are doubtful; see the notes after them.", "values": {"magnetic_order": "ferrimagnetic", "kind_of_order_is_decided_in_this_method": true, "net_moment_μB_per_formula_unit": 3.95, "magnetisation_T": 0.95, "site_moments_μB": {"Mn": [3.33, -3.55], "Fe": 2.12, "Ni": 0.41, "Ga": [-0.05, -0.09]}, "spin_polarisation_at_fermi_level_percent": -18, "list_of_orders": [{"order": "spins opposed in 1/4 of the Fe–Mn pairs at 2.48 Å, none of the Mn–Mn pairs at 4.04 Å and half of the Fe–Fe pairs at 4.04 Å (1.2 to 2.5 μB on Fe)", "energy_meV_per_magnetic_atom": -24}, {"order": "the ground state's order (spins opposed in 1/4 of the Fe–Mn pairs at 2.48 Å, half of the Mn–Mn pairs at 4.04 Å and none of the Fe–Fe pairs at 4.04 Å)", "energy_meV_per_magnetic_atom": -7.3}, {"order": "parallel spins (0.7 μB on Fe)", "energy_meV_per_magnetic_atom": 0}, {"order": "Fe opposed to Mn (spins opposed in all of the Fe–Mn pairs at 2.48 Å, none of the Mn–Mn pairs at 4.04 Å and none of the Fe–Fe pairs at 4.04 Å)", "energy_meV_per_magnetic_atom": 69}]}, "measured": ["Measured: saturation moment per atom 0.8625 μB (5 K, SQUID magnetometry)."], "structure": {"cell": {"a": 5.796}, "sites": [["Mn", "4a", 0, 0, 0], ["Fe", "4c", 0.25, 0.25, 0.25], ["Ni", "4d", 0.75, 0.75, 0.75], ["Ga", "4b", 0.5, 0.5, 0.5]], "relaxed_in": "r²SCAN", "starting_structure": "a calculated one from the Open Quantum Materials Database"}, "ground_state": {"method": "r²SCAN", "program": "dft", "energy_above_hull_meV_per_atom": 109}, "notes_on_the_results": {"notes": ["By their coarse meshes of k-points, the list's energies can be several meV off.", "The polarisation is averaged over about 0.1 eV, and is negative since it favours the minority spin.", "Spins are opposed in 1/4 of the Fe–Mn pairs at 2.51 Å.", "This is the lowest state found from 15 collinear starts. The list's distances and energies, per Mn or Fe atom, are from rougher runs with fewer k-points, on the structure relaxed from parallel spins. With the two compared states relaxed and with the full k-points, this state lies 41 meV per Mn or Fe atom below parallel spins. The order that is lowest in the list ends 10.0 meV per Mn or Fe atom above this one. The list leaves out further states, from +0.7 up.", "In its magnetic order, a distortion shifts atoms by up to 0.07 Å, which is averaged out in the structure that is given."]}}